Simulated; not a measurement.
{"formula": "MnC12N4H8Cl2", "space_group": "P2_1/c", "property": "a calculation that gave no result", "of": {"calculation": "magnetocrystalline anisotropy", "settings": {"functional": "r2SCAN", "self-consistent": false}}, "method": {"name": "magnetocrystalline anisotropy, for the crystal as relaxed in r²SCAN+rVV10", "program": "dft"}, "notes": ["The remaining notes are on the crystal's structure and ground state.", "Without a U, the gap in r²SCAN+rVV10 of a compound with moments on an open d shell can be several times too narrow.", "r²SCAN+rVV10 can choose the wrong magnetic order, or give one to a crystal that really has none."], "structure": {"cell": {"a": 3.616, "b": 15.152, "c": 11.341, "beta": 90.49}, "sites": [["Mn", "2a", 0, 0, 0], ["C", "4e", 0.0384, 0.2188, 0.3383], ["C", "4e", 0.0912, 0.7423, 0.2722], ["C", "4e", 0.11, 0.6777, 0.3584], ["C", "4e", 0.115, 0.07, 0.2662], ["C", "4e", 0.139, 0.131, 0.3586], ["C", "4e", 0.2701, 0.1064, 0.4727], ["N", "4e", -0.0047, 0.0937, 0.1591], ["N", "4e", 0.3786, 0.0906, 0.5666], ["H", "4e", 0.0667, 0.2322, 0.9071], ["H", "4e", 0.1769, 0.6907, 0.7913], ["H", "4e", 0.2185, 0.6923, 0.4455], ["H", "4e", 0.1971, 0.0018, 0.2788], ["Cl", "4e", 0.495, 0.0886, 0.902]], "relaxed_in": "r²SCAN+rVV10", "starting_structure": "a measured one from the Crystallography Open Database"}, "ground_state": {"method": "r²SCAN+rVV10", "program": "dft", "energy_above_hull_meV_per_atom": 274, "magnetic_order": "antiferromagnetic"}, "notes_on_the_results": {"notes": ["The anisotropy is not settled, since the spins' response to spin–orbit coupling comes out unstable. An unstable response may be the method's fault, or the calculated collinear order may be no minimum.", "The remaining notes are on the crystal's structure and ground state.", "Its volume ends 6% smaller than in the measured structure from which it began. The calculation leaves out thermal and zero-point expansion."]}, "run_times": {"this_calculation": ["r²SCAN single point with force-theorem magnetic anisotropy, stopped by an error, 3 runs (108 atoms, 8 k-points, spin-polarised): 5.7 to 7.8 min each on 16 vCPUs (AMD EPYC), summing to 19 min."]}}